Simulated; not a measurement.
{"series": "V on Si in 4H-SiC", "what_changes": "the dopant's concentration, and with it the shape of its ordered array", "about": "These values are gathered from the members' own records, and the series may have further members that aren't given here. A pair of members is compared in the methods that have both. The methods disagree on it if two put it in opposite orders, each by more than any stated margin, and it's otherwise too close to tell if one is within that margin. Signs are counted likewise. A percentage is null where the mean size is within the margin. Agreement between methods doesn't show that they're right.", "quantities": [{"quantity": "free electrons for each dopant, with holes negative", "methods_and_checks": ["Plane-wave PAW calculations in VASP 6.6.1 (our patched build) of ordered supercells with the undoped lattice, on r²SCAN's structures (with rVV10 in a layered host), with no spin–orbit coupling. Our own script unfolds their bands onto the host's."], "members": [{"member": "1.56% of the Si sites (7.6×10²⁰ cm⁻³)", "note": "It takes the site Si 2a, beside 4 C (quasi-cubic). It lowers its site's symmetry to the point group m. Another site or form lies close, and the other methods might prefer it. In HSE06, r²SCAN, TASK and LAK it has a moment. In TASK a band edge isn't well defined. In HSE06, r²SCAN and LAK other states lie between the host's edges, so the cell's own gap is narrower.", "HSE06": 0.0, "r²SCAN": 0.0, "TASK": 0.0, "LAK": 0.0}, {"member": "2.78% of the Si sites (1.3×10²¹ cm⁻³)", "note": "It takes the site Si 2a, beside 4 C (quasi-cubic). It lowers its site's symmetry to the point group m. Another site or form lies close, and the other methods might prefer it. In HSE06, r²SCAN, TASK and LAK it has a moment. In TASK and LAK a band edge isn't well defined. In HSE06 and r²SCAN other states lie between the host's edges, so the cell's own gap is narrower.", "HSE06": 0.0, "r²SCAN": 0.0, "TASK": 0.0, "LAK": 0.0}, {"member": "6.25% of the Si sites (3.0×10²¹ cm⁻³)", "note": "It takes the site Si 2a, beside 4 C (quasi-cubic). In HSE06, r²SCAN, TASK and LAK it has a moment.", "HSE06": 0.0, "r²SCAN": 0.0, "TASK": 0.0, "LAK": 0.0}], "agreement": {"margin": 0.15, "all methods": {"on_each_member's_sign": {"agree": 0, "disagree": 0, "too_close_to_tell": 3}, "on_each_pair's_order": {"agree": 0, "disagree": 0, "too_close_to_tell": 3}}, "r²SCAN against HSE06": {"on_each_member's_sign": {"agree": 0, "disagree": 0, "too_close_to_tell": 3}, "on_each_pair's_order": {"agree": 0, "disagree": 0, "too_close_to_tell": 3}, "mean_difference": 0.0, "mean_absolute_difference_as_percent_of_the_mean_size": null, "mean_absolute_difference_in_changes_between_members_as_percent_of_their_mean_size": null}, "TASK against HSE06": {"on_each_member's_sign": {"agree": 0, "disagree": 0, "too_close_to_tell": 3}, "on_each_pair's_order": {"agree": 0, "disagree": 0, "too_close_to_tell": 3}, "mean_difference": 0.0, "mean_absolute_difference_as_percent_of_the_mean_size": null, "mean_absolute_difference_in_changes_between_members_as_percent_of_their_mean_size": null}, "LAK against HSE06": {"on_each_member's_sign": {"agree": 0, "disagree": 0, "too_close_to_tell": 3}, "on_each_pair's_order": {"agree": 0, "disagree": 0, "too_close_to_tell": 3}, "mean_difference": 0.0, "mean_absolute_difference_as_percent_of_the_mean_size": null, "mean_absolute_difference_in_changes_between_members_as_percent_of_their_mean_size": null}}}, {"quantity": "the gap between the cell's own filled and empty bands, at the undoped lattice, in eV", "methods_and_checks": ["Plane-wave PAW calculations in VASP 6.6.1 (our patched build) of ordered supercells with the undoped lattice, on r²SCAN's structures (with rVV10 in a layered host), with no spin–orbit coupling. Our own script unfolds their bands onto the host's. It's over the k-points that were run, and counts the dopant's own bands. It's negative where they overlap, and isn't given where the carriers are clearly free or a band is partly filled."], "members": [{"member": "1.56% of the Si sites (7.6×10²⁰ cm⁻³)", "note": "It takes the site Si 2a, beside 4 C (quasi-cubic). It lowers its site's symmetry to the point group m. Another site or form lies close, and the other methods might prefer it. In HSE06, r²SCAN, TASK and LAK it has a moment. In TASK a band edge isn't well defined. In HSE06, r²SCAN and LAK other states lie between the host's edges, so the cell's own gap is narrower.", "HSE06": 2.406, "r²SCAN": 0.588, "TASK": 0.591, "LAK": 0.859}, {"member": "2.78% of the Si sites (1.3×10²¹ cm⁻³)", "note": "It takes the site Si 2a, beside 4 C (quasi-cubic). It lowers its site's symmetry to the point group m. Another site or form lies close, and the other methods might prefer it. In HSE06, r²SCAN, TASK and LAK it has a moment. In TASK and LAK a band edge isn't well defined. In HSE06 and r²SCAN other states lie between the host's edges, so the cell's own gap is narrower.", "HSE06": 2.247, "r²SCAN": 0.446, "TASK": 0.473, "LAK": 0.716}, {"member": "6.25% of the Si sites (3.0×10²¹ cm⁻³)", "note": "It takes the site Si 2a, beside 4 C (quasi-cubic). In HSE06, r²SCAN, TASK and LAK it has a moment."}], "agreement": {"margin": 0.01, "all methods": {"on_each_member's_sign": {"agree": 2, "disagree": 0}, "on_each_pair's_order": {"agree": 1, "disagree": 0}}, "r²SCAN against HSE06": {"on_each_member's_sign": {"agree": 2, "disagree": 0}, "on_each_pair's_order": {"agree": 1, "disagree": 0}, "mean_difference": -1.81, "mean_absolute_difference_as_percent_of_the_mean_size": 77.8, "mean_absolute_difference_in_changes_between_members_as_percent_of_their_mean_size": 10.7}, "TASK against HSE06": {"on_each_member's_sign": {"agree": 2, "disagree": 0}, "on_each_pair's_order": {"agree": 1, "disagree": 0}, "mean_difference": -1.79, "mean_absolute_difference_as_percent_of_the_mean_size": 77.1, "mean_absolute_difference_in_changes_between_members_as_percent_of_their_mean_size": 25.8}, "LAK against HSE06": {"on_each_member's_sign": {"agree": 2, "disagree": 0}, "on_each_pair's_order": {"agree": 1, "disagree": 0}, "mean_difference": -1.54, "mean_absolute_difference_as_percent_of_the_mean_size": 66.2, "mean_absolute_difference_in_changes_between_members_as_percent_of_their_mean_size": 10.1}}}, {"quantity": "the change in the gap between the host's band edges, at the undoped lattice, in eV", "methods_and_checks": ["Plane-wave PAW calculations in VASP 6.6.1 (our patched build) of ordered supercells with the undoped lattice, on r²SCAN's structures (with rVV10 in a layered host), with no spin–orbit coupling. Our own script unfolds their bands onto the host's. None of these functionals has the carriers' dynamical screening, which narrows a real doped crystal's gap, and only the hybrid has part of their exchange. The gap's narrowing by carriers missed our check: for Si in β-Ga₂O₃ and Zn in GaAs, HSE06 gave only about 12% of that inferred from measurements, and the meta-GGAs about 5%. For 11 isovalent dopants in tetrahedral hosts and In₂O₃, HSE06's change of gap, with the lattice free, always had the measured sign, and a median error of 0.02 eV, or 18% (15 to 34% in the meta-GGAs). It missed our check on the differences between one host's dopants. The array's shape matters. For 147 dopants in two shapes of cell, scaled to one concentration, r²SCAN's change of gap differed by a median of 0.012 eV (28% of it), and for one in ten by over 0.04 eV, or more than its own size. The edges are the host's own, at Γ and at M, and each is the mean of any states that the dopant splits, at one k-point of the cell. Its own states, a split-off one or another valley may lie further into the gap."], "members": [{"member": "1.56% of the Si sites (7.6×10²⁰ cm⁻³)", "note": "It takes the site Si 2a, beside 4 C (quasi-cubic). It lowers its site's symmetry to the point group m. Another site or form lies close, and the other methods might prefer it. In HSE06, r²SCAN, TASK and LAK it has a moment. In TASK a band edge isn't well defined. In HSE06, r²SCAN and LAK other states lie between the host's edges, so the cell's own gap is narrower.", "HSE06": 0.002, "r²SCAN": 0.002, "LAK": 0.009}, {"member": "2.78% of the Si sites (1.3×10²¹ cm⁻³)", "note": "It takes the site Si 2a, beside 4 C (quasi-cubic). It lowers its site's symmetry to the point group m. Another site or form lies close, and the other methods might prefer it. In HSE06, r²SCAN, TASK and LAK it has a moment. In TASK and LAK a band edge isn't well defined. In HSE06 and r²SCAN other states lie between the host's edges, so the cell's own gap is narrower.", "HSE06": 0.012, "r²SCAN": 0.054}, {"member": "6.25% of the Si sites (3.0×10²¹ cm⁻³)", "note": "It takes the site Si 2a, beside 4 C (quasi-cubic). In HSE06, r²SCAN, TASK and LAK it has a moment.", "HSE06": 0.112, "r²SCAN": 0.099, "TASK": 0.095, "LAK": 0.061}], "agreement": {"margin": 0.01, "all methods": {"on_each_member's_sign": {"agree": 2, "disagree": 0, "too_close_to_tell": 1}, "on_each_pair's_order": {"agree": 2, "disagree": 0, "too_close_to_tell": 1}}, "r²SCAN against HSE06": {"on_each_member's_sign": {"agree": 2, "disagree": 0, "too_close_to_tell": 1}, "on_each_pair's_order": {"agree": 2, "disagree": 0, "too_close_to_tell": 1}, "mean_difference": 0.00967, "mean_absolute_difference_as_percent_of_the_mean_size": 43.7, "mean_absolute_difference_in_changes_between_members_as_percent_of_their_mean_size": 50.0}, "LAK against HSE06": {"on_each_member's_sign": {"agree": 1, "disagree": 0, "too_close_to_tell": 1}, "on_each_pair's_order": {"agree": 1, "disagree": 0}, "mean_difference": -0.022, "mean_absolute_difference_as_percent_of_the_mean_size": 50.9, "mean_absolute_difference_in_changes_between_members_as_percent_of_their_mean_size": 52.7}}}, {"quantity": "the change in the gap once the lattice is free, in eV", "methods_and_checks": ["Plane-wave PAW calculations in VASP 6.6.1 (our patched build) of ordered supercells with the undoped lattice, on r²SCAN's structures (with rVV10 in a layered host), with no spin–orbit coupling. Our own script unfolds their bands onto the host's. None of these functionals has the carriers' dynamical screening, which narrows a real doped crystal's gap, and only the hybrid has part of their exchange. The gap's narrowing by carriers missed our check: for Si in β-Ga₂O₃ and Zn in GaAs, HSE06 gave only about 12% of that inferred from measurements, and the meta-GGAs about 5%. For 11 isovalent dopants in tetrahedral hosts and In₂O₃, HSE06's change of gap, with the lattice free, always had the measured sign, and a median error of 0.02 eV, or 18% (15 to 34% in the meta-GGAs). It missed our check on the differences between one host's dopants. The array's shape matters. For 147 dopants in two shapes of cell, scaled to one concentration, r²SCAN's change of gap differed by a median of 0.012 eV (28% of it), and for one in ten by over 0.04 eV, or more than its own size. The edges are the host's own, at Γ and at M, and each is the mean of any states that the dopant splits, at one k-point of the cell. Its own states, a split-off one or another valley may lie further into the gap. To that is added the undoped host's change of gap, in r²SCAN, under the strain that would free the doped cell."], "members": [{"member": "1.56% of the Si sites (7.6×10²⁰ cm⁻³)", "note": "It takes the site Si 2a, beside 4 C (quasi-cubic). It lowers its site's symmetry to the point group m. Another site or form lies close, and the other methods might prefer it. In HSE06, r²SCAN, TASK and LAK it has a moment. In TASK a band edge isn't well defined. In HSE06, r²SCAN and LAK other states lie between the host's edges, so the cell's own gap is narrower.", "HSE06": 0.005, "r²SCAN": 0.005, "LAK": 0.012}, {"member": "2.78% of the Si sites (1.3×10²¹ cm⁻³)", "note": "It takes the site Si 2a, beside 4 C (quasi-cubic). It lowers its site's symmetry to the point group m. Another site or form lies close, and the other methods might prefer it. In HSE06, r²SCAN, TASK and LAK it has a moment. In TASK and LAK a band edge isn't well defined. In HSE06 and r²SCAN other states lie between the host's edges, so the cell's own gap is narrower.", "HSE06": 0.017, "r²SCAN": 0.058}, {"member": "6.25% of the Si sites (3.0×10²¹ cm⁻³)", "note": "It takes the site Si 2a, beside 4 C (quasi-cubic). In HSE06, r²SCAN, TASK and LAK it has a moment.", "HSE06": 0.111, "r²SCAN": 0.098, "TASK": 0.095, "LAK": 0.06}], "agreement": {"margin": 0.01, "all methods": {"on_each_member's_sign": {"agree": 2, "disagree": 0, "too_close_to_tell": 1}, "on_each_pair's_order": {"agree": 3, "disagree": 0}}, "r²SCAN against HSE06": {"on_each_member's_sign": {"agree": 2, "disagree": 0, "too_close_to_tell": 1}, "on_each_pair's_order": {"agree": 3, "disagree": 0}, "mean_difference": 0.00933, "mean_absolute_difference_as_percent_of_the_mean_size": 40.6, "mean_absolute_difference_in_changes_between_members_as_percent_of_their_mean_size": 50.9}, "LAK against HSE06": {"on_each_member's_sign": {"agree": 1, "disagree": 0, "too_close_to_tell": 1}, "on_each_pair's_order": {"agree": 1, "disagree": 0}, "mean_difference": -0.022, "mean_absolute_difference_as_percent_of_the_mean_size": 50.0, "mean_absolute_difference_in_changes_between_members_as_percent_of_their_mean_size": 54.7}}}, {"quantity": "the lattice's mean linear strain over the dopants' density, in Å³", "methods_and_checks": ["r²SCAN in VASP 6.6.1 (our patched build): the stress of an ordered supercell, relaxed at the undoped lattice, over the host's stiffness. Against measured lattices, for 17 dopants in Si, Ge, diamond, GaAs, GaSb and two oxides, the median error in the strain over the dopants' density was 0.25 Å³, or 9%, with every sign right, which passed our check. In those oxides, Nb's in SrTiO₃ was 1% too large, and Sn's in In₂O₃ 37% too small. It has no layered host."], "members": [{"member": "1.56% of the Si sites (7.6×10²⁰ cm⁻³)", "note": "It takes the site Si 2a, beside 4 C (quasi-cubic). It lowers its site's symmetry to the point group m. Another site or form lies close, and the other methods might prefer it. In HSE06, r²SCAN, TASK and LAK it has a moment. In TASK a band edge isn't well defined. In HSE06, r²SCAN and LAK other states lie between the host's edges, so the cell's own gap is narrower.", "r²SCAN": 1.32}, {"member": "2.78% of the Si sites (1.3×10²¹ cm⁻³)", "note": "It takes the site Si 2a, beside 4 C (quasi-cubic). It lowers its site's symmetry to the point group m. Another site or form lies close, and the other methods might prefer it. In HSE06, r²SCAN, TASK and LAK it has a moment. In TASK and LAK a band edge isn't well defined. In HSE06 and r²SCAN other states lie between the host's edges, so the cell's own gap is narrower.", "r²SCAN": 1.32}, {"member": "6.25% of the Si sites (3.0×10²¹ cm⁻³)", "note": "It takes the site Si 2a, beside 4 C (quasi-cubic). In HSE06, r²SCAN, TASK and LAK it has a moment.", "r²SCAN": 1.28}]}]}